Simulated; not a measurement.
{"formula": "Na2PbThSe4", "space_group": "P2/m", "property": "effective masses", "method": {"name": "r²SCAN+rVV10 without spin–orbit coupling or phonons, as the bare bands' conductivity masses, averaged over each edge's carriers at 300 K", "program": "The DFT code and BoltzTraP2 26.3.1", "known_error": "We have no test on the bands of thorium, whose masses depend strongly on the functional."}, "notes": ["A carrier's mass is the harmonic mean over directions.", "The distance to the next band is the least at one k-point, among the states within 0.1 eV of the edge.", "In reality an actinide's 5f bands are much changed by spin–orbit coupling and by correlation, which are left out, so the figures for any edge that is made of them are only a rough guide.", "Coordinates of k are in the reciprocal axes of the conventional cell."], "caution": "The crystal's structure or ground state is in some doubt; see the notes after the results.", "values": {"electron_mass_mₑ": 1.0, "electron_masses_by_direction_mₑ": {"along b": 0.66, "at 2° from [101]": 0.76, "along [10−1]": 8.4}, "electron_density_of_states_mass_mₑ": 1.4, "effective_density_of_conduction_states_at_300_K_per_cm3": 4.2e+19, "conduction_bottom_at": "Γ", "distance_to_the_next_conduction_band_eV": 0.49, "hole_mass_mₑ": 0.9, "hole_masses_by_direction_mₑ": {"at 5° from the normal to the ab plane": 0.43, "along b": 1.6, "at 5° from a": 2.7}, "hole_density_of_states_mass_mₑ": 1.8, "effective_density_of_valence_states_at_300_K_per_cm3": 6.2e+19, "valence_top_at": "near k = (0, 0.06, 0.5)", "distance_to_the_next_valence_band_eV": 0.69}, "structure": {"cell": {"a": 7.249, "b": 4.296, "c": 7.488, "beta": 109.42}, "sites": [["Na", "1a", 0, 0, 0], ["Na", "1f", 0, 0.5, 0.5], ["Pb", "1e", 0.5, 0.5, 0], ["Th", "1g", 0.5, 0, 0.5], ["Se", "2m", 0.2571, 0, 0.736], ["Se", "2n", 0.2603, 0.5, 0.2653]], "relaxed_in": "r²SCAN+rVV10", "starting_structure": "a calculated one from the Alexandria database"}, "ground_state": {"method": "r²SCAN+rVV10", "program": "dft", "energy_above_hull_meV_per_atom": 17, "magnetic_order": "none"}, "notes_on_the_results": {"notes": ["The remaining notes are on the crystal's structure and ground state.", "Spin–orbit coupling narrows the gap in r²SCAN+rVV10 little, if at all. In our tests on such compounds of Pb, Bi or Po, that gap was typically 20 to 30% narrower than HSE06's, which may itself be too wide."]}, "run_times": {"this_property": ["r²SCAN+rVV10 single point with band energies, 2 runs (8 atoms, 48 k-points): 6 s (bands at 1 k-point) and 24 s (bands at 72 k-points) on 4 vCPUs (Intel Xeon).", "r²SCAN+rVV10 single point with band energies, 4 runs (8 atoms, 48 k-points): from 8 s (bands at 288 k-points) to 16 s (bands at 320 k-points) on 16 vCPUs (Intel Xeon), summing to 45 s.", "BoltzTraP2, band interpolation and Boltzmann transport (8 atoms, 2 bands, 583 irreducible k-points): 5 s on 4 vCPUs (Intel Xeon).", "Together these used 14 vCPU-minutes."]}}